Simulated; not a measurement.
{"formula": "K3LuV2O8", "space_group": "P-3m1", "property": "spin–orbit splittings at the band edges", "method": {"name": "r²SCAN with spin–orbit coupling", "program": "dft", "known_error": "In our tests on 11 semiconductors with no atom heavier than tellurium, r²SCAN's split-off energies were typically 5% under the measured ones (in Carrier and Wei, arXiv:cond-mat/0403409), while its gaps are usually too narrow, and its spin splittings have had only one test against measurement (Sakano et al., arXiv:1205.3005)."}, "notes": ["The bands, and so the gap, were made self-consistent with spin–orbit coupling, with no atom moved.", "The crystal has an inversion, which with time reversal keeps every level twofold, so no band's spins are split.", "r²SCAN puts lutetium's filled 4f level too high, so it may form the valence top here or mix into it, where a real crystal's doesn't.", "The remaining notes are on the crystal's structure and ground state.", "In a chromate or an alkali metal's vanadate, the gap in r²SCAN can be too wide, as four were by 15 to 23% in our tests."], "values": {"r²SCAN_gap_without_the_coupling_eV": 3.8, "r²SCAN_gap_with_the_coupling_eV": 3.78, "valence_top_at": "M", "conduction_bottom_at": "Γ", "valence_spin_splitting_meV": 0, "valence_spin_splitting_coefficient_α_eV_Å": 0, "conduction_spin_splitting_meV": 0, "conduction_spin_splitting_coefficient_α_eV_Å": 0}, "structure": {"cell": {"a": 5.866, "c": 7.486}, "sites": [["K", "1a", 0, 0, 0], ["K", "2d", "1/3", "2/3", 0.3179], ["Lu", "1b", 0, 0, 0.5], ["V", "2d", "1/3", "2/3", 0.7573], ["O", "2d", "1/3", "2/3", 0.9769], ["O", "6i", 0.1736, 0.8264, 0.6752]], "relaxed_in": "r²SCAN", "starting_structure": "a measured one from the Crystallography Open Database"}, "ground_state": {"method": "r²SCAN", "program": "dft", "energy_above_hull_meV_per_atom": 0, "magnetic_order": "none"}, "notes_on_the_results": {"notes": ["Without the coupling, neither edge is a threefold level that lies clear of the other bands, so no split-off energy is given."]}, "run_times": {"this_property": ["r²SCAN+SOC single point with band energies (14 atoms, 48 k-points, with a search for the band edges over many further k-points): 10 s on 16 vCPUs (AMD EPYC)."]}}